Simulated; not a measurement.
{"formula": "HgPoCl", "space_group": "C2/m", "property": "effective masses", "method": {"name": "r²SCAN+rVV10 without spin–orbit coupling or phonons, as the bare bands' conductivity masses, averaged over each edge's carriers at 300 K", "program": "The DFT code and BoltzTraP2 26.3.1"}, "notes": ["A carrier's mass is the harmonic mean over directions.", "The distance to the next band is the least at one k-point, among the states within 0.1 eV of the edge.", "Spin–orbit coupling on its heavy atoms can change the masses markedly.", "Coordinates of k are in the reciprocal axes of the conventional cell.", "The remaining notes are on the crystal's structure and ground state.", "Nearly all the compounds of Po from which the hull is built are copies of like elements' compounds, so a missing competing phase is likelier than usual.", "The ground state's two gaps alone don't show whether spin–orbit coupling has inverted the bands.", "Without spin–orbit coupling, the gap in r²SCAN+rVV10 of a compound of Pb, Bi or Po can be far wider than the real one, as it is in PbTe and Bi₂Te₃."], "caution": "Some of these results are doubtful; see the notes after them.", "values": {"electron_mass_mₑ": 0.12, "electron_masses_by_direction_mₑ": {"along b": 0.056, "along [101]": 0.28, "at 26° from c": 0.38}, "electron_density_of_states_mass_mₑ": 0.26, "effective_density_of_conduction_states_at_300_K_per_cm3": 3.4e+18, "conduction_bottom_at": "near k = (0.63, 0, 0.12)", "distance_to_the_next_conduction_band_eV": 1.2, "hole_mass_mₑ": 0.19, "hole_masses_by_direction_mₑ": {"along b": 0.07, "at 4° from the normal to the bc plane": 0.82, "at 4° from c": 7.0}, "hole_density_of_states_mass_mₑ": 0.83, "effective_density_of_valence_states_at_300_K_per_cm3": 1.9e+19, "valence_top_at": "zone-boundary point k = (1, 0, −0.5)", "distance_to_the_next_valence_band_eV": 0.93}, "structure": {"cell": {"a": 11.819, "b": 4.748, "c": 7.044, "beta": 96.04}, "sites": [["Hg", "4i", 0.0971, 0, 0.2912], ["Po", "4i", 0.3785, 0, 0.9215], ["Cl", "4i", 0.1367, 0, 0.6571]], "relaxed_in": "r²SCAN+rVV10", "starting_structure": "a guess, made by putting other elements into another crystal's structure, with its cell estimated from like compounds, by learned potentials and a fit to DFT's volumes"}, "ground_state": {"method": "r²SCAN+rVV10", "program": "dft", "energy_above_hull_meV_per_atom": 51, "magnetic_order": "none"}, "notes_on_the_results": {"notes": ["Spin–orbit coupling may invert these bands, which would make these masses false.", "The gap of these bands, 0.30 eV, is well under HSE06's with spin–orbit coupling, 0.55, so a light band's mass is probably too light.", "The remaining notes are on the crystal's structure and ground state.", "The crystal's relaxation began in space group P-1 with 6 atoms in the primitive cell, and ended within 0.03 Å of the higher symmetry of space group C2/m."], "on_the_method": {"known_error": "These bands' gap is far from HSE06's, which our tests don't cover, and a light band's mass can then be off by a factor of two or more."}}, "run_times": {"this_property": ["r²SCAN+rVV10 single point with band energies, 5 runs (6 atoms, 140 k-points): from 17 s (bands at 146 k-points) to 31 s (bands at 320 k-points) on 16 vCPUs (Intel Xeon), summing to 2.0 min.", "r²SCAN+rVV10 single point with band energies (6 atoms, 140 k-points, bands at 1 k-point): 45 s on 4 vCPUs (Intel Xeon).", "BoltzTraP2, band interpolation and Boltzmann transport (6 atoms, 2 bands, 636 irreducible k-points): 9 s on 4 vCPUs (AMD EPYC).", "Together these used 36 vCPU-minutes."]}}